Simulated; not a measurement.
{"formula": "BaGa2Sb2", "space_group": "R-3m", "property": "electric field gradients and quadrupole couplings", "method": {"name": "r²SCAN+rVV10", "program": "dft", "known_error": "These runs use's own PAW data, which differ from the ground state's."}, "notes": ["The gradients are for atoms at rest. Vzz is the tensor's principal value of largest size. A coupling is the size of eQVzz/h, for the isotope's tabulated quadrupole moment Q (Stone, IAEA, INDC(NDS)-0833, 2021).", "Spin–orbit coupling is left out, which can move the gradients at and beside Sb. In our tests it moved some heavy elements' by next to nothing, and Bi's in Bi₂Se₃ by over half.", "The remaining notes are on the crystal's structure and ground state.", "The ground state's two gaps alone don't show whether spin–orbit coupling has inverted the bands."], "caution": "Some of these results are doubtful; see the notes after them.", "values": {"sites": {"Ba": {"Vzz_1e21_V_per_m2": -0.08, "asymmetry": 0.0, "isotope": "137Ba", "quadrupole_coupling_size_MHz": 0.436, "highest_NQR_line_MHz": 0.218}, "Ga": {"Vzz_1e21_V_per_m2": -5.7, "asymmetry": 0.0, "isotope": "69Ga", "quadrupole_coupling_size_MHz": 23.6, "highest_NQR_line_MHz": 11.8}, "Sb": {"Vzz_1e21_V_per_m2": -16.7, "asymmetry": 0.0, "Vzz_axis": "along c", "isotope": "121Sb", "quadrupole_coupling_size_MHz": 219, "highest_NQR_line_MHz": 65.7}}}, "structure": {"cell": {"a": 4.424, "c": 27.201}, "sites": [["Ba", "3a", 0, 0, 0], ["Ga", "6c", 0, 0, 0.4553], ["Sb", "6c", 0, 0, 0.2468]], "relaxed_in": "r²SCAN+rVV10", "starting_structure": "a calculated one from the Alexandria database"}, "ground_state": {"method": "r²SCAN+rVV10", "program": "dft", "energy_above_hull_meV_per_atom": 60, "magnetic_order": "none"}, "notes_on_the_results": {"notes": ["By Löwdin's projections in the DFT code, Sb's p orbital along the axis of Vzz holds 1.31 electrons, and the two across it 1.12 each on average. These counts move charge from anions to cations, so they compare only between sites with like neighbours, and to about 0.03 electron. In our tests an imbalance of under 0.2 electron followed the gradient poorly.", "At Ba and Ga, a coarser mesh of k-points may change the gradient by up to a quarter, or by 0.04 × 10²¹ V/m² where it is small.", "The remaining notes are on the crystal's structure and ground state.", "The crystal lies 60 meV per atom above another structure of this formula, a measured one (COD 4319982) in space group Pnma.", "The ground state's bands, in r²SCAN+rVV10, touch or overlap only slightly, and that functional can close a real gap."]}, "run_times": {"this_property": ["r²SCAN+rVV10 single point with electric field gradients (5 atoms, 2,700 k-points): 27 s on 4 vCPUs (Intel Xeon).", "r²SCAN+rVV10 single point with electric field gradients on a coarser k-mesh as a check (5 atoms, 1,350 k-points): 20 s on 4 vCPUs (Intel Xeon).", "r²SCAN+rVV10 single point (5 atoms, 338 k-points): 21 s on 4 vCPUs (Intel Xeon).", "Together these used 4.5 vCPU-minutes."]}}